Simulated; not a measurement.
{"formula": "ScAu4Zn2Al", "space_group": "R-3m", "property": "plasma frequency and Fermi velocity", "method": {"name": "r²SCAN", "program": "The DFT code and BoltzTraP2 26.3.1", "known_error": "In our tests on 28 metals, its plasma frequencies missed the measured ones by 13% in the median and were mostly too high, most of all in the magnets Fe and FeSn, at 1.7 and 2.6 times the measured."}, "notes": ["BoltzTraP2 interpolated the bands from 438 irreducible k-points. The sums over the Fermi surface are at 300 K, without spin–orbit coupling. The plasma frequency is Drude's, unscreened. All electrons are taken to have one mean free path λ, which isn't calculated. Correlations that make electrons heavier are left out."], "structure": {"cell": {"a": 4.48, "c": 23.123}, "sites": [["Sc", "3a", 0, 0, 0], ["Au", "6c", 0, 0, 0.1291], ["Au", "6c", 0, 0, 0.3869], ["Zn", "6c", 0, 0, 0.2553], ["Al", "3b", 0, 0, 0.5]], "relaxed_in": "r²SCAN", "starting_structure": "a calculated one from the Alexandria database"}, "values": {"plasma_frequency_eV": 6.38, "rms_fermi_velocity_1e5_m_per_s": 8.77, "resistivity_times_mean_free_path_1e-16_ohm_m2": 11.0, "lowest_plasma_frequency_eV": 6.3, "highest_plasma_frequency_eV": 6.55, "resistivity_times_mean_free_path_along_best_axis_1e-16_ohm_m2": 10.7, "resistivity_times_mean_free_path_along_worst_axis_1e-16_ohm_m2": 11.1}, "ground_state": {"method": "r²SCAN", "program": "dft", "energy_above_hull_meV_per_atom": 74, "magnetic_order": "none"}, "notes_on_the_results": {"notes": ["The plasma frequency is 6.30 eV in the ab plane and 6.55 along c, with a root mean square of 6.38. On their own k-mesh, these sums have 0.34 states per eV and atom at the Fermi level.", "The resistivity times λ is 11.1 × 10⁻¹⁶ Ω m² in the ab plane and 10.7 along c, with a harmonic mean of 11.0."]}, "run_times": {"this_property": ["r²SCAN single point with band energies (8 atoms, 392 k-points, bands at 66 k-points): 18 s on 4 vCPUs (AMD EPYC).", "r²SCAN single point with band energies, 4 runs (8 atoms, 392 k-points): from 10 s (bands at 169 k-points) to 13 s (bands at 320 k-points) on 16 vCPUs (AMD EPYC), summing to 46 s.", "BoltzTraP2, band interpolation and Boltzmann transport, 3 runs (8 atoms, 6 bands): from 14 s (66 irreducible k-points) to 17 s (438 irreducible k-points) on 4 vCPUs (Intel Xeon), summing to 47 s.", "Together these used 17 vCPU-minutes."]}}